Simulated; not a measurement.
{"formula": "NaNO2", "space_group": "Imm2", "property": "relaxed structure and ground state", "method": {"name": "revPBE", "program": "dft", "in_general": "The crystal is relaxed with density functional theory in a plane-wave PAW code, using revPBE, a GGA functional, with spin. DFT starts from a learned potential's guess (PET-MAD or PET-OMat) where that lies near the starting structure, and from the starting structure too where the guess goes far. A few collinear magnetic orders are tried wherever a moment survives, and the relaxation keeps the starting symmetry unless such an order lowers it. All this is at 0 K, for perfectly ordered crystals, without zero-point energy, spin–orbit coupling, a Hubbard U or long-range dispersion forces."}, "structure": {"cell": {"a": 3.821, "b": 5.578, "c": 5.737}, "sites": [["Na", "2a", 0, 0, 0], ["N", "2a", 0, 0, 0.4636], ["O", "4d", 0, 0.1918, 0.5835]], "relaxed_in": "revPBE", "starting_structure": "a measured one from the Crystallography Open Database", "before_relaxation": {"space_group": "Imm2", "cell": {"a": 3.502, "b": 5.379, "c": 5.521}, "sites": [["Na", "2a", 0, 0, 0], ["N", "2a", 0, 0, 0.4656], ["O", "4d", 0, 0.1965, 0.5883]]}}, "values": {"volume_Å3_per_atom": 15.28, "density_g_per_cm3": 1.87, "formation_energy_eV_per_atom": -0.779, "band_gap_eV": 2.59, "least_direct_gap_eV": 2.72, "magnetic_order": "none"}, "measured": ["Measured at 30 K: a = 3.502 Å, b = 5.379 Å and c = 5.521 Å (Gohda et al., Acta Crystallographica B, 2000; COD 2101996). The relaxed volume is 17.6% larger. In the measured cell, the relaxed fractional coordinates put every atom within 0.03 Å of its measured place."], "notes_on_the_results": {"notes": ["Relaxed NaNO₂: space group Imm2, 4 atoms in the primitive cell, 15.28 Å³ per atom, 1.87 g/cm³", "Neighbours: Na has 6 O (4 at 2.61 and 2 at 2.62 Å) and 1 N at 2.66 Å [1 more N at 3.08 Å]. N has 2 O at 1.27 Å (115° apart) and 1 Na at 2.66 Å. O has 1 N at 1.27 Å and 3 Na (2 at 2.61 and 1 at 2.62 Å). The shortest Na–Na distance is 3.82 Å.", "Formation energy: −0.779 eV per atom, from bcc Na (space group Im-3m), N₂ molecules and O₂ molecules.", "Magnetism: no moments survive from a start with parallel spins.", "Band gap (revPBE): 2.59 eV, indirect, from the zone-boundary point k = (0.5, 0.5, 0.5) to a point near k = (0.42, 0, 0.01). The least direct gap is 2.72 eV, at the zone-boundary point k = (0.5, 0, 0.5). Here k is in the reciprocal axes of the conventional cell."]}, "run_times": {"this_calculation": ["The learned potential PET-MAD, first guess at the structure, which DFT may not use (4 atoms): 13 s on 4 vCPUs (Intel Xeon).", "revPBE single point, 2 runs (4 atoms): 2 s (640 k-points) and 3 s (180 k-points, spin-polarised) on 4 vCPUs (AMD EPYC).", "revPBE relaxation, 2 runs (4 atoms): 2 s (144 k-points, 2 steps) and 10 s (180 k-points, 13 steps) on 4 vCPUs (AMD EPYC).", "revPBE single point with band energies, 3 runs (4 atoms, 144 k-points): from 1 s (bands at 17 k-points) to 3 s (bands at 147 k-points) on 4 vCPUs (AMD EPYC), summing to 6 s.", "Together these used 2.4 vCPU-minutes."]}}